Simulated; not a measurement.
{"formula": "WMoSe4", "space_group": "P-6m2", "property": "point defect", "of": {"defect": "interstitial H"}, "method": {"name": "r²SCAN+rVV10 supercell at one k-point, searched from several starting structures in PBEsol, corrected for its size, and set against HSE06's band edges", "program": "VASP 6.6.1, with our DFT code for the band edges and the permittivity, and pydefect 0.10.1 for the correction", "known_error": "This sort of defect wasn't checked systematically, but donors' levels deeper than 0.1 eV were 0.4 eV from measured ones on average, and anion vacancies' 0.6 eV; formation energies were 0.5 eV off for Schottky and Frenkel pairs, nearly all in halides, and a like calculation of neutral oxygen vacancies was 0.8 eV off."}, "notes": ["Charges from +1 to −1 were calculated, in a supercell of 54 atoms whose images lie 9.9 Å apart. There, at one mean-value k-point, away from Γ, VASP relaxed 13 defect structures with PBEsol, and then, with r²SCAN+rVV10, the best at each charge that the defect held. A relaxation stops, often at its first step in the second functional, once it is predicted to gain under 4 meV more in the first or 8 meV in the second, and that gain is counted. One that runs out of steps may have up to 50 meV left. The size correction (after Kumagai and Oba) uses a static permittivity of 6.6 to 15.5 by axis.", "H₂ is taken as no richer than at 1000 K and 1 bar, and all else is at 0 K.", "Only its likeliest places were calculated, so a lower one may have been missed. Only the nearest neighbours are listed, so longer bonds may be left out."], "caution": "Some of these results are doubtful; see the notes after them.", "structure": {"cell": {"a": 3.305, "c": 13.125}, "sites": [["W", "1a", 0, 0, 0], ["Mo", "1d", "1/3", "2/3", 0.5], ["Se", "2h", "1/3", "2/3", 0.1267], ["Se", "2i", "2/3", "1/3", 0.3737]], "relaxed_in": "r²SCAN+rVV10", "starting_structure": "a calculated one from the Open Quantum Materials Database"}, "values": {"host_band_gap_eV": 1.42, "stable_charges": [1], "further_charges_may_be_stable": true, "transition_levels": [], "formation_energy_with_fermi_level_at_valence_band_top_eV": {"+1": 0.89}, "formation_energy_with_fermi_level_in_mid_gap_eV": 1.6, "growth_for_these_energies": {"favours_the_defect": "most", "chemical_potentials_from_elements_at_0_K_eV": {"H": -0.71}, "in_equilibrium_with": ["H₂ gas at 1000 K and 1 bar"]}}, "ground_state": {"method": "r²SCAN+rVV10", "program": "our DFT code", "energy_above_hull_meV_per_atom": 3, "magnetic_order": "none"}, "notes_on_the_results": {"notes": ["Aligned by the mean electrostatic potential, HSE06's valence-band top lies 0.20 eV below r²SCAN+rVV10's, and its conduction-band bottom 0.19 eV above r²SCAN+rVV10's, whose gap is 1.03 eV with the supercell's settings. These values leave out spin–orbit coupling, which narrows the ground state's gap by 0.07 eV. Unless it is said below, a deep level stays put while those edges move, so its depth changes by that edge's shift.", "At a charge of +1, it has 3 W at 1.92 Å. At a charge of −1, it has 1 Se at 1.64 Å.", "The energy at a charge of −1 turns on whether one of its orbitals shifts with a band edge from r²SCAN to HSE06, so neither that nor its levels are settled. Whether a charge more negative than +1 is stable isn't known, since that turns on an energy that this method can't give.", "These numbers aren't settled, and are only for information. With the Fermi level at the valence-band top, the formation energy came out at 3.44 eV at a charge of −1. Counted from the valence-band top, the runs put the level (+1/−1) at 1.27 eV.", "The remaining notes are on the crystal's structure and ground state.", "The crystal's relaxation began in space group Amm2 with 6 atoms in the primitive cell, and ended within 0.03 Å of the higher symmetry of space group P-6m2.", "At its size, the gap in r²SCAN+rVV10 is typically 20 to 40% too narrow, by our tests, and can be under half the real one."]}, "run_times": {"this_property": ["Our DFT code, r²SCAN single point, 2 runs (6 atoms): 6 s (96 k-points) and 13 s (363 k-points) on 4 vCPUs (AMD EPYC).", "Our DFT code, r²SCAN single point with band energies, 4 runs (6 atoms): from 12 s (96 k-points, bands at 131 k-points) to 16 s (96 k-points, bands at 56 k-points) on 4 vCPUs (AMD EPYC), summing to 55 s.", "Our DFT code, HSE06 single point with band energies (6 atoms, 128 k-points, bands at 4 k-points): 72 s on 16 vCPUs (AMD EPYC).", "Our DFT code, r²SCAN DFPT Γ-point phonons, permittivity and Born charges with their ground state (6 atoms, 200 k-points, further k-points of its own for the field's response): 44 s on 16 vCPUs (AMD EPYC).", "pydefect, finite-size charge corrections, 13 runs: 2 s each on 4 vCPUs (Intel Xeon), summing to 26 s.", "Its runs, timed or not, include those on the perfect crystal, and any on an element, but not those behind its hull of competing phases."]}}